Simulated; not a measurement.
{"formula": "Ba2PdAg3In4", "space_group": "P-4m2", "property": "relaxed structure and formation energy", "method": {"name": "r²SCAN", "program": "dft", "known_error": "On alloys and other crystals with few anions or none in our tests, it missed measured formation enthalpies by 0.05 eV per atom and volumes by 1.5% on average. Its competing phases and elements may have used any of our builds. Put on one zero, their energies agreed within 0.13 meV per atom in nine of ten, but about one magnetic run in fifty ended in another state."}, "notes": ["A learned potential took the relaxation's first steps, and DFT finished it. No distortion of lower symmetry was looked for, except any that an order of spins or orbitals brings, so the crystal may be unstable against one.", "The hull is built from a list of measured and predicted phases of these elements, in the same method. Most of those were relaxed by a learned potential and then loosely by DFT, which in a few left the potential's cell as it was.", "In our tests the cohesive energies of 22 transition metals missed by 0.4 eV per atom on average, and a compound carries its elements' errors in proportion.", "The states at the Fermi level are averaged over about 0.1 eV.", "A label such as Ag1 counts that element's sites, in the structure's order.", "The formation energy is relative to bcc Ba, fcc Pd (ferromagnetic in r²SCAN, unlike the real metal; the moments lower that metal by about 10 meV per Pd atom), fcc Ag and tetragonal In.", "Our list of phases has no other structure of this formula, so none was compared."], "structure": {"cell": {"a": 4.85, "c": 11.283}, "sites": [["Ba", "2g", 0, 0.5, 0.2407], ["Pd", "1a", 0, 0, 0], ["Ag", "1b", 0.5, 0.5, 0], ["Ag", "2g", 0, 0.5, 0.6374], ["In", "1c", 0.5, 0.5, 0.5], ["In", "1d", 0, 0, 0.5], ["In", "2g", 0, 0.5, 0.8888]], "relaxed_in": "r²SCAN", "before_relaxation": {"source": "a calculated one from the Alexandria database", "space_group": "P-4m2", "cell": {"a": 4.852, "c": 11.563}, "sites": [["Ba", "2g", 0, 0.5, 0.2421], ["Pd", "1a", 0, 0, 0], ["Ag", "1b", 0.5, 0.5, 0], ["Ag", "2g", 0, 0.5, 0.6392], ["In", "1c", 0.5, 0.5, 0.5], ["In", "1d", 0, 0, 0.5], ["In", "2g", 0, 0.5, 0.8856]]}}, "values": {"formation_energy_eV_per_atom": -0.429, "energy_above_hull_meV_per_atom": 42, "cohesive_energy_eV_per_atom": 3.07, "band_gap_eV": 0.0, "states_at_fermi_level_per_eV_per_atom": 0.57, "unenhanced_sommerfeld_coefficient_mJ_per_K2_per_mol_of_atoms": 1.35, "density_g_per_cm3": 7.28, "volume_Å3_per_atom": 26.54, "magnetic_order": "none", "dimensions_of_bonding": 3, "is_polar": false, "nearest_neighbours_Å": {"Ag–In": 2.73, "Pd–In": 2.73, "Ba–Pd": 3.64}, "neighbours": {"Ba": "2 Pd at 3.64 Å, 6 Ag (2 at 3.64 and 4 at 3.70 Å) and 8 In (4 at 3.73 and 4 at 3.80 Å)", "Pd": "4 In at 2.73 Å, 4 Ag at 3.43 Å and 4 Ba at 3.64 Å", "Ag1": "4 In at 2.73 Å, 4 Pd at 3.43 Å and 4 Ba at 3.64 Å", "Ag2": "5 In (1 at 2.84 and 4 at 2.88 Å) and 4 Ba at 3.70 Å", "In1 and In2": "4 Ag at 2.88 Å, 4 In at 3.43 Å and 4 Ba at 3.80 Å [distorted cuboctahedron]", "In3": "2 Pd at 2.73 Å, 3 Ag (2 at 2.73 and 1 at 2.84 Å) and 4 Ba at 3.73 Å"}, "lowest_mixture_of_other_formulas": [{"formula": "BaPdIn2", "space_group": "Cmcm", "share_of_atoms": 0.4, "formation_energy_eV_per_atom": -0.685, "structure_is_from": "the Materials Project"}, {"formula": "BaIn2", "space_group": "Imma", "share_of_atoms": 0.3, "formation_energy_eV_per_atom": -0.655, "structure_is_from": "the Materials Project"}, {"formula": "Ag", "share_of_atoms": 0.3}], "energy_above_that_mixture_meV_per_atom": 42}, "notes_on_the_results": {"notes": ["No lower state came from starting with parallel spins."]}, "run_times": {"relaxation_and_ground_state": ["The learned potential PET-MAD, first guess at the structure, which DFT may not use (10 atoms): 9 s on 4 vCPUs (Intel Xeon).", "r²SCAN single point, 5 runs (10 atoms): from 16 s (128 k-points, light settings) to 31 s (32 k-points, spin-polarised) on 4 vCPUs (AMD EPYC), summing to 2.0 min.", "r²SCAN relaxation (10 atoms, 144 k-points, 6 steps): 17 s on 16 vCPUs (AMD EPYC).", "r²SCAN single point with band energies (10 atoms, 192 k-points, bands at 104 k-points): 20 s on 16 vCPUs (AMD EPYC).", "Together these used 19 vCPU-minutes."]}}